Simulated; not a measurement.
{"formula": "Ti2TaW2Mo4", "space_group": "C2/m", "property": "orbital make-up of the electronic states", "method": {"name": "r²SCAN, with Löwdin's projections of the states", "program": "our DFT code", "known_error": "In our tests on 61 crystals, our DFT code and VASP agreed within 0.05 eV on a centre and 1 point on a share nine times in ten, but another choice of orbitals often changes a share by 10 to 60% of itself, and typically moves a centre by 0.1 eV, or by 0.3 for an early metal's d and 0.7 for a metal's p."}, "notes": ["Our DFT code projects the states on free atoms' orbitals, made orthogonal by Löwdin's method, and our own script averages over energy, so counts and shares are approximate.", "A shell's centre is the mean energy of the middle 80% of its filled states, over all its element's atoms, and its marks are the means around their 10% and 90% points. Its count includes its share of the bonds, so a formally empty shell has one too.", "Energies are from the Fermi level, and states are counted down to −17 eV. A shell may have gaps between its marks, so its centre is a mean and needn't be a level. Weight in a distant band can pull a mark far out, and the centre too.", "Densities of states are of both spins, and are converged to about 5%, except beside narrow peaks and in dips. Those at the Fermi level are averaged over about 0.1 eV, so beside a steep edge they take in its tail.", "The rest of the states lies in shells that aren't named, such as most elements' outer s, or in no orbital, as between the atoms. Most metals' empty p shells aren't projected on, so their neighbours' counts and shares take in part of that weight.", "These states are calculated without spin–orbit coupling, which would split Ta 5d and W 5d."], "structure": {"cell": {"a": 13.476, "b": 3.162, "c": 7.105, "beta": 108.34}, "sites": [["Ti", "4i", 0.1082, 0, 0.6633], ["Ta", "2a", 0, 0, 0], ["W", "4i", 0.3277, 0, 0.9949], ["Mo", "4i", 0.2193, 0, 0.3348], ["Mo", "4i", 0.4411, 0, 0.6671]], "relaxed_in": "r²SCAN", "starting_structure": "a calculated one from the Alexandria database"}, "values": {"filled_shells": {"Ti 3d": {"electrons_per_atom": 2.8, "centre_eV": -1.48, "lower_mark_eV": -3.5, "upper_mark_eV": -0.3}, "Ta 5d": {"electrons_per_atom": 4.0, "centre_eV": -2.25, "lower_mark_eV": -4.2, "upper_mark_eV": -0.6}, "W 5d": {"electrons_per_atom": 5.0, "centre_eV": -2.3, "lower_mark_eV": -4.2, "upper_mark_eV": -0.6}, "Mo 4d": {"electrons_per_atom": 5.3, "centre_eV": -2.11, "lower_mark_eV": -4.0, "upper_mark_eV": -0.6}}, "states_at_the_fermi_level_per_eV_per_atom": 0.71, "mean_states_per_eV_per_atom_in_ranges_from_the_fermi_level": {"−1.5 to 0 eV": 1.25, "−0.3 to 0 eV": 0.91, "0 to 0.3 eV": 0.57, "0 to 1.5 eV": 0.48}, "shares_at_the_fermi_level_percent": {"Mo 4d": 35, "Ti 3d": 24, "W 5d": 16, "Ta 5d": 6, "the rest": 18}, "states_at_the_fermi_level_per_eV_per_atom_of_its_element": {"Ti 3d": 0.77, "Ta 5d": 0.41, "W 5d": 0.53, "Mo 4d": 0.56}}, "ground_state": {"method": "r²SCAN", "program": "our DFT code", "energy_above_hull_meV_per_atom": 32, "magnetic_order": "none"}, "notes_on_the_results": {"notes": ["Within 1.5 eV of the Fermi level the density of states, per eV and atom and averaged over about 0.1 eV, is highest (1.53) at −0.85 eV. Within 1.5 eV of the Fermi level it is lowest (0.39) at +0.70 eV."]}, "run_times": {"this_property": ["Our DFT code, r²SCAN single point with density of states (9 atoms, 864 k-points, 4,410-point k-mesh for the density of states): 74 s on 16 vCPUs (AMD EPYC)."]}}